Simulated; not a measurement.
{"formula": "Ac3N3Br", "space_group": "R-3", "property": "Bader charges", "method": {"name": "r²SCAN+rVV10, with Bader's analysis of the density", "program": "our DFT code", "known_error": "In our tests on over 100 crystals, our DFT code's and VASP's mean charges of an element differed by 0.01 e in the median, and by about 0.3 e at most, in perchlorates, where our DFT code's match a calculation with all the electrons."}, "notes": ["A Bader charge is not an oxidation state: in a salt it's usually smaller, and in an alloy it also counts how the atoms share the space.", "Our own script averages the atoms' charges, and gives any maximum of the density on a bond between two like atoms of a non-metal or metalloid to those atoms.", "Electrons between the atoms, as in an electride, count as an atom's unless the density has a maximum there.", "The values leave out spin–orbit coupling."], "caution": "The crystal's structure or ground state is in some doubt; see the notes after the results.", "values": {"mean_charges_e": {"Ac": 1.98, "N": -1.7, "Br": -0.84}, "mean_basin_volumes_Å3": {"Ac": 27.3, "N": 19.7, "Br": 39.3}}, "structure": {"cell": {"a": 7.31, "c": 23.937}, "sites": [["Ac", "18f", 0.0011, 0.3396, 0.3962], ["N", "18f", 0.0015, 0.3306, 0.6243], ["Br", "6c", 0, 0, 0.1667]], "relaxed_in": "r²SCAN+rVV10", "starting_structure": "a calculated one from the Alexandria database"}, "ground_state": {"method": "r²SCAN+rVV10", "program": "our DFT code", "energy_above_hull_meV_per_atom": 95, "magnetic_order": "ferromagnetic", "kind_of_order_is_decided_in_this_method": false}, "notes_on_the_results": {"notes": ["The basins leave out 2% of the cell, where the density is under 0.001 electrons per bohr³.", "The remaining notes are on the crystal's structure and ground state.", "The magnetic order is undecided, since the lowest states are too close to rank with confidence. DFT often gives a metal weak moments that the real one lacks, so this one's may not be real."]}, "run_times": {"this_property": ["Our DFT code, r²SCAN+rVV10 single point with Bader charges (14 atoms, 245 k-points, spin-polarised): 56 s on 16 vCPUs (AMD EPYC)."]}}